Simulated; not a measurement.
{"formula": "Sb4S3", "space_group": "R-3m", "property": "Seebeck coefficient against doping and temperature", "of": {"carriers": "electrons"}, "method": {"name": "Boltzmann equation at a constant relaxation time, on HSE06's bands with spin–orbit coupling, as our own script fitted them to its levels and r²SCAN's", "program": "The DFT code and BoltzTraP2 26.3.1", "known_error": "In our tests on five undoped semimetals at 300 K, it had the wrong sign in two, and missed the measured coefficients by 8 to 79 μV/K, while it gave another, Fe₂VAl, a false gap of about 1 eV. In later tests with the DFT code on ScAs and WSi₂, whose bands overlap by over 1 eV, it had the right signs, and missed their small coefficients by up to 7 μV/K. Our only test on a doped crystal whose bands overlap by over 0.1 eV in r²SCAN was Cu₃SbSe₄, which is really a semiconductor, and there it missed measured coefficients by up to 370 μV/K. Our checks add no k-points between the lines that a note describes, so a value can occasionally be off by several times what they show, above all where many bands cross near an edge, as in a supercell."}, "notes": ["Each mass is that of one parabolic band with as many electrons and the same conductivity or Seebeck coefficient. Those are of the electrons alone, and count the undoped crystal's own among them.", "The values without an axis are for grains of all orientations side by side.", "While one sign of carrier conducts, the coefficient depends on how the relaxation time changes with energy, and not on its length. The second set of values has scattering in proportion to the density of states, which in doped crystals missed measurements by more, nearly always falling short, and sometimes had the wrong sign. Among undoped semimetals it had the measured sign in CoSi, NbP, NbAs, TaAs and ScAs, but on r²SCAN's bands not in Fe₂VAl.", "Doping only moves the Fermi level in the static crystal's bands, which is crude at 10²¹ per cm³. Phonon drag and polarons are left out, and whether the crystal can be so doped or so heated isn't calculated."], "caution": "Some of these results are doubtful; see the notes after them.", "values": {"net_doping_per_cm3": [1e+18, 1e+19, 1e+20, 1e+21], "seebeck_coefficient_microvolt_per_K": {"300 K": [25, 26, 36, -60], "600 K": [37, 38, 45, -85], "900 K": [35, 36, 36, -96]}, "seebeck_coefficient_with_scattering_by_density_of_states_microvolt_per_K": {"300 K": [11, 10, -2, 2], "600 K": [1, -1, -12, 30], "900 K": [1, 1, -4, 35]}, "seebeck_coefficient_by_axis_microvolt_per_K": {"a": {"300 K": [25, 26, 36, -59], "600 K": [39, 40, 46, -83], "900 K": [38, 39, 39, -93]}, "c": {"300 K": [13, 16, 37, -68], "600 K": [-4, -2, 10, -101], "900 K": [-41, -41, -42, null]}}, "conductivity_over_relaxation_time_1e18_per_ohm_m_s": {"300 K": [30, 30, 26, 42], "600 K": [28, 27, 24, 38], "900 K": [27, 26, 24, 37]}, "conductivity_over_relaxation_time_by_axis_1e18_per_ohm_m_s": {"a": {"300 K": [43, 42, 37, 55], "600 K": [40, 40, 35, 51], "900 K": [38, 38, 35, 49]}, "c": {"300 K": [3.7, 3.7, 3.1, 16], "600 K": [3.0, 3.0, 2.9, 13], "900 K": [2.7, 2.8, 2.8, 12]}}, "undoped_seebeck_coefficient_microvolt_per_K": {"300 K": 25, "600 K": 37, "900 K": 35}, "undoped_seebeck_coefficient_with_scattering_by_density_of_states_microvolt_per_K": {"300 K": 11, "600 K": 1, "900 K": 1}, "undoped_seebeck_coefficient_by_axis_microvolt_per_K": {"a": {"300 K": 25, "600 K": 39, "900 K": 38}, "c": {"300 K": 13, "600 K": -4, "900 K": -41}}, "undoped_conductivity_over_relaxation_time_1e18_per_ohm_m_s": {"300 K": 30, "600 K": 28, "900 K": 27}, "undoped_conductivity_over_relaxation_time_by_axis_1e18_per_ohm_m_s": {"a": {"300 K": 43, "600 K": 40, "900 K": 39}, "c": {"300 K": 3.7, "600 K": 3.0, "900 K": 2.7}}, "undoped_carriers_of_each_sign_per_cm3": {"300 K": 2.2e+20, "600 K": 2.3e+20, "900 K": 2.4e+20}, "fermi_level_above_the_conduction_band_bottom_eV": {"300 K": [0.37, 0.37, 0.41, 0.8], "600 K": [0.38, 0.38, 0.42, 0.78], "900 K": [0.39, 0.39, 0.43, 0.75]}, "conductivity_mass_in_electron_masses": {"300 K": [0.56, 0.56, 0.57, 0.67], "600 K": [0.57, 0.58, 0.59, 0.74], "900 K": [0.6, 0.6, 0.63, 0.78]}, "seebeck_mass_in_electron_masses": {"300 K": [0.2, 0.2, 0.19, 2.0], "600 K": [0.19, 0.19, 0.18, 1.5], "900 K": [0.23, 0.23, 0.25, 1.2]}, "highest_power_factor_over_relaxation_time_1e10_W_per_m_K2_s": {"300 K": 17, "600 K": 28, "900 K": 34}, "doping_at_that_power_factor_per_cm3": {"300 K": 9e+20, "600 K": 1e+21, "900 K": 1e+21}, "seebeck_coefficient_at_that_power_factor_microvolt_per_K": {"300 K": -70, "600 K": -85, "900 K": -96}, "overlap_of_these_bands_eV": 0.48}, "structure": {"cell": {"a": 4.022, "c": 79.321}, "sites": [["Sb", "6c", 0, 0, 0.0342], ["Sb", "6c", 0, 0, 0.1834], ["Sb", "6c", 0, 0, 0.2554], ["Sb", "6c", 0, 0, 0.4627], ["S", "6c", 0, 0, 0.0954], ["S", "6c", 0, 0, 0.3161], ["S", "6c", 0, 0, 0.3898]], "relaxed_in": "r²SCAN+rVV10", "starting_structure": "a guess, made by putting other elements into another crystal's structure, and relaxing or resizing it with learned potentials"}, "ground_state": {"method": "r²SCAN+rVV10", "program": "dft", "energy_above_hull_meV_per_atom": 77, "magnetic_order": "none"}, "notes_on_the_results": {"notes": ["The bands are r²SCAN's, corrected by a fit to HSE06's own levels at 34 k-points. Near the edges the fit misses a point that is left out of it by about 7 meV, on average.", "The bands have an overlap of 0.48 eV, against an overlap of 0.40 eV in r²SCAN with spin–orbit coupling. A narrow gap or an overlap can change much with the method, and these results with it. HSE06 was made self-consistent on a thin k-mesh, which can widen a narrow gap by about 0.05 eV.", "The sums count the calculated bands' states within 1.2 eV of the band edges, with BoltzTraP2's limit on the Fermi function's argument (fd._FD_XMAX) set to 60. For the second set, our script finds the mean squared velocity at each energy in bins of 0.005 meV, on up to eight randomly shifted k-meshes.", "BoltzTraP2 interpolated the bands from 1,447 k-points that symmetry leaves distinct, and misses further points near the edges by about 1 meV. The crystal's lattice planes lie up to 26.4 Å apart, so each k-point near a band edge was put on a line of 16 across the zone, at right angles to those planes. As a check, the sums were repeated with lines of half as many, and with a Fourier series that is smoother from one line to the next, and on a coarser mesh of the interpolated bands, each time with other random shifts. That changes the given tables of Seebeck coefficients and conductivities by 3% or less, with a coefficient's size taken as at least 86 μV/K and at most 500. Any that it changes by over 5%, or doesn't give, is null, as is an axis's coefficient wherever its conductivity is. So is any mass or power factor that rests on one, or itself changes by over 10%, or whose best doping isn't settled.", "If the real crystal has a gap, even HSE06 may leave it too narrow or closed, since the structure was relaxed without one, which can move the bonds that set it.", "The undoped crystal's own electrons and holes change the coefficient by 10 μV/K or more up to 10²⁰ per cm³ at 300 K, up to 10²⁰ at 600 K and up to 10²⁰ at 900 K, and the second set's often at heavier doping and lower temperature too. Those values, of which some even have their sign reversed, hang on the overlap, and on giving electrons and holes the same relaxation time.", "The undoped values hang on the overlap, and the coefficient above all on the assumption that electrons and holes have the same relaxation time.", "The highest power factor is sought among the dopings of 10¹⁷ to 10²¹ per cm³ that give the coefficient the carriers' own sign, and leave the Fermi level within 0.5 eV of the overlap. At 600 and 900 K it is still rising at one of those limits. At 300, 600 and 900 K its coefficient is under 100 μV/K in size, so the carriers' own conduction of heat would leave a poor thermoelectric.", "The remaining notes are on the crystal's structure and ground state.", "Learned potentials relaxed some other structures of this formula and put them higher, and DFT didn't calculate them, so one may still be lower."]}, "run_times": {"this_property": ["r²SCAN single point (14 atoms, 49 k-points): 15 s on 4 vCPUs (Intel Xeon).", "r²SCAN single point (14 atoms, 361 k-points): 10 s on 16 vCPUs (Intel Xeon).", "r²SCAN single point with band energies, 3 runs (14 atoms, 169 k-points): from 10 s (bands at 18 k-points) to 42 s (bands at 268 k-points) on 16 vCPUs (Intel Xeon), summing to 64 s.", "r²SCAN single point with band energies (14 atoms, 169 k-points, bands at 15 k-points): 34 s on 4 vCPUs (Intel Xeon).", "r²SCAN+SOC single point with band energies, 7 runs (14 atoms, 169 k-points): from 17 s (bands at 4 k-points) to 81 s (bands at 78 k-points) on 16 vCPUs (Intel Xeon), summing to 7.2 min.", "Gaussian-process model of a hybrid's correction to the bands, 3 runs: 1 s each on 4 vCPUs (AMD EPYC), summing to 3 s.", "HSE06+SOC single point with band energies, 3 runs (14 atoms, 16 k-points, light settings): from 3.4 min (bands at 12 k-points) to 3.6 min (bands at 9 k-points) on 32 vCPUs (Intel Xeon), summing to 10 min.", "r²SCAN+SOC single point with band energies, 13 runs (14 atoms, 169 k-points): from 53 s to 10 min (both of those: bands at 87 k-points) on 16 vCPUs (Intel Xeon), summing to 34 min.", "BoltzTraP2, band interpolation and Boltzmann transport, 4 runs (14 atoms, 13 bands): from 31 s (731 irreducible k-points) to 2.2 min (1,447 irreducible k-points) on 4 vCPUs (AMD EPYC), summing to 6.5 min.", "Together these used 17 vCPU-hours."]}}